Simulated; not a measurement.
{"formula": "CsNaZrTe3", "space_group": "Cmcm", "property": "relaxed structure and formation energy", "method": {"name": "r²SCAN+rVV10", "program": "dft"}, "notes": ["The values with spin–orbit coupling rest on a further run, with no atom moved. All the others leave it out.", "The hull is built from a list of measured and predicted phases of these elements, in the same method. Most of those were relaxed by a learned potential and then loosely by DFT, which in a few left the potential's cell as it was.", "In our tests the cohesive energies of 22 transition metals missed by 0.4 eV per atom on average, and a compound carries its elements' errors in proportion.", "A label such as Te1 counts that element's sites, in the structure's order.", "The formation energy is relative to bcc Cs, bcc Na, ω-Zr (lower in r²SCAN+rVV10 than its usual form) and trigonal Te.", "Our list of phases has no other structure of this formula, so none was compared.", "Without spin–orbit coupling, a narrow gap in r²SCAN+rVV10 of a compound of Sb, Te, Hg or Tl can be too wide as well as too narrow."], "values": {"formation_energy_eV_per_atom": -1.147, "energy_above_hull_meV_per_atom": 52, "cohesive_energy_eV_per_atom": 3.71, "band_gap_eV": 1.12, "gap_is_direct": false, "least_direct_gap_eV": 1.2, "density_g_per_cm3": 4.36, "volume_Å3_per_atom": 40.0, "magnetic_order": "none", "formation_energy_with_spin_orbit_eV_per_atom": -1.142, "band_gap_with_spin_orbit_eV": 1.08, "least_direct_gap_with_spin_orbit_eV": 1.13, "dimensions_of_bonding": 3, "is_polar": false, "nearest_neighbours_Å": {"Zr–Te": 2.67, "Na–Te": 2.97, "Cs–Te": 3.95}, "neighbours": {"Cs": "8 Te (2 at 3.95, 2 at 4.12 and 4 at 4.60 Å) and 1 Zr at 4.49 Å [4 more Te at 4.75 Å]", "Na": "5 Te (1 at 2.97 and 4 at 3.09 Å) [NaTe₅ square pyramid]", "Zr": "5 Te (1 at 2.67 and 4 at 2.87 Å) [ZrTe₅ square pyramid]", "Te1": "1 Zr at 2.67 Å, 1 Na at 2.97 Å and 4 Cs (2 at 3.95 and 2 at 4.12 Å)", "Te2": "2 Zr at 2.87 Å, 2 Na at 3.09 Å and 2 Cs at 4.60 Å"}, "lowest_mixture_of_other_formulas": [{"formula": "Cs2ZrTe3", "space_group": "P2_1/c", "share_of_atoms": 0.5, "formation_energy_eV_per_atom": -1.27, "structure_is_by_analogy": true}, {"formula": "Na2ZrTe3", "space_group": "C2/m", "share_of_atoms": 0.5, "formation_energy_eV_per_atom": -1.127, "structure_is_by_analogy": true}], "energy_above_that_mixture_meV_per_atom": 52}, "structure": {"cell": {"a": 8.214, "b": 14.826, "c": 7.884}, "sites": [["Cs", "4c", 0, 0.2483, 0.25], ["Na", "4c", 0, 0.5652, 0.25], ["Zr", "4c", 0, 0.9456, 0.25], ["Te", "4c", 0, 0.7656, 0.25], ["Te", "8e", 0.2351, 0, 0]], "relaxed_in": "r²SCAN+rVV10", "before_relaxation": {"source": "a calculated one from the Alexandria database", "space_group": "Cmcm", "cell": {"a": 8.314, "b": 15.422, "c": 7.912}, "sites": [["Cs", "4c", 0, 0.2391, 0.25], ["Na", "4c", 0, 0.5715, 0.25], ["Zr", "4c", 0, 0.9445, 0.25], ["Te", "4c", 0, 0.7698, 0.25], ["Te", "8e", 0.2329, 0, 0]]}}, "notes_on_the_results": {"notes": ["DFT reaches this structure both by itself and after a learned potential has taken the relaxation's first steps. No distortion of lower symmetry was looked for, except any that an order of spins or orbitals brings, so the crystal may be unstable against one.", "Through its 5 Te, Na shares edges with 2 Na and 2 Zr, and corners with 5 Zr. Through its 5 Te, Zr shares edges with 2 Na and 2 Zr, and corners with 5 Na. That count leaves out Cs.", "No moments survive from a start with parallel spins.", "The band gap is indirect, from a point near k = (0.53, 0, 0) to Γ. The least direct gap lies at the zone-boundary point k = (0, 1, 0). Here k is in the reciprocal axes of the conventional cell."], "on_the_method": {"known_error": "On compounds with a large volume per atom in our tests, it missed measured formation enthalpies by 0.06 eV per atom and volumes by 1.7% on average. Its competing phases and elements may have used any of our builds. Put on one zero, their energies agreed within 0.13 meV per atom in nine of ten, but about one magnetic run in fifty ended in another state."}}, "run_times": {"relaxation_and_ground_state": ["The learned potential PET-MAD, first guess at the structure, which DFT may not use (12 atoms): 8 s on 4 vCPUs (AMD EPYC).", "r²SCAN+rVV10 single point, 3 runs (12 atoms): from 11 s (16 k-points) to 28 s (3×3×3 k-mesh, spin-polarised) on 4 vCPUs (Intel Xeon), summing to 57 s.", "r²SCAN+rVV10 relaxation, 2 runs (12 atoms): 10 s (3×3×3 k-mesh, 8 steps) and 23 s (90 k-points, 5 steps) on 16 vCPUs.", "r²SCAN+rVV10 relaxation (12 atoms, 16 k-points, 6 steps): 31 s on 4 vCPUs (Intel Xeon).", "r²SCAN+rVV10 single point with band energies, 2 runs (12 atoms, 3×3×3 k-mesh): 8 s (bands at 32 k-points) and 14 s (bands at 50 k-points) on 16 vCPUs (Intel Xeon).", "r²SCAN+rVV10 single point with band energies (12 atoms, 3×3×3 k-mesh, bands at 17 k-points): 21 s on 4 vCPUs (Intel Xeon).", "r²SCAN+rVV10+SOC single point with band energies (12 atoms, 16 k-points, bands at 12 k-points): 15 s on 16 vCPUs (Intel Xeon).", "Together these used 26 vCPU-minutes."]}}